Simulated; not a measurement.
{"formula": "KNiFeF6", "space_group": "P312", "property": "refractive index and optical absorption", "method": {"name": "r²SCAN+U by independent particles, moved to HSE06's gap, without excitons, local fields, phonons or spin–orbit coupling", "program": "dft", "known_error": "We have no test on magnets, and in our tests on 54 other crystals with direct gaps over 1.2 eV, it missed the refractive index measured below the gap by 3% on average."}, "notes": ["In a magnet one shift for all transitions is crude, and those within an ion's own shell, which colour many such crystals, are missing.", "The onsets share the error of HSE06's gap. In our tests on 44 magnetic insulators of 3d metals, HSE06 missed the measured gap, mostly an edge of absorption, by 0.7 eV on average, and was usually too wide.", "Coordinates of k are in the reciprocal axes of the conventional cell.", "The remaining notes are on the crystal's structure and ground state.", "In our tests on five chlorides and bromides, the gap in r²SCAN with a U was up to 1.5 eV too narrow. We have tested no fluoride, whose gap may be several eV too narrow.", "r²SCAN+U can choose the wrong magnetic order, or give one to a crystal that really has none."], "caution": "The crystal's structure or ground state is in some doubt; see the notes after the results.", "structure": {"cell": {"a": 5.276, "c": 5.699}, "sites": [["K", "1a", 0, 0, 0], ["Ni", "1d", "1/3", "2/3", 0.5], ["Fe", "1f", "2/3", "1/3", 0.5], ["F", "6l", 0.3795, 0.0089, 0.6892]], "relaxed_in": "r²SCAN+U (U = 2.4 eV on Ni and 2.5 eV on Fe)", "starting_structure": "a calculated one from the Alexandria database"}, "values": {"refractive_index_at_long_wavelengths": 1.46, "electronic_permittivity": 2.12, "refractive_index_at_589_nm": 1.47, "refractive_index_at_589_nm_by_polarisation": {"across c": 1.48, "along c": 1.45}, "birefringence_at_long_wavelengths": 0.028, "birefringence_at_589_nm": 0.031, "abbe_number": 48, "onset_of_direct_absorption_at_1_per_μm_eV": 4.81, "onset_above_band_gap_eV": 0.43, "onset_of_direct_absorption_at_10_per_μm_eV": 4.92, "direct_absorption_at_589_nm_per_μm": 0, "efficiency_of_an_ideal_solar_cell_0.5_μm_thick_by_direct_absorption_percent": 0.0}, "ground_state": {"method": "r²SCAN+U", "program": "dft", "energy_above_hull_meV_per_atom": 20, "magnetic_order": "ferrimagnetic", "kind_of_order_is_decided_in_this_method": false}, "notes_on_the_results": {"notes": ["Every transition is moved up by 1.23 eV, which makes the least direct gap 4.81 eV, as in HSE06. The band gap in HSE06 is 4.38 eV, and without a phonon or the flip of a spin nothing is absorbed between the two.", "The transition across r²SCAN+U's least direct gap, at a point near k = (0, 0, 0.17), is weak: its Kane energy 2|p|²/m is 0.11 eV, as a mean over polarisations (0.16 across c and 0.00 along c). That is summed over the 2 transitions within about 0.03 eV of the lowest. The first transition at that point whose mean Kane energy is 1 eV or more lies 2.90 eV higher.", "Some polarisation reaches 1 per μm at 4.81 eV, and at 4.90 eV all of them do, a spread of 0.09 eV. By axis, it is first reached at 4.81 eV across c and 4.90 eV along c.", "Up to 12 eV, the mean ε₂, smoothed by 0.1 eV, has 7 peaks, of which the lowest in energy and the most prominent are 0.41 at 5.0 eV, 1.1 at 6.6 eV, 1.5 at 7.7 eV and 1.7 at 9.5 eV.", "The remaining notes are on the crystal's structure and ground state.", "The magnetic order is undecided, since the lowest states are too close to rank with confidence."]}, "run_times": {"this_property": ["HSE06 single point with band energies (9 atoms, 4×4×4 k-mesh, bands at 3 k-points, spin-polarised): 52 s on 16 vCPUs (Intel Xeon).", "r²SCAN+U single point with independent-particle optics (9 atoms, 392 k-points, 84 bands, k·p interpolation between the k-points, spin-polarised): 2.3 min on 4 vCPUs (Intel Xeon).", "r²SCAN+U single point with independent-particle optics (9 atoms, 392 k-points, 1 k-point for the optics, 27 empty bands, spin-polarised): 1.9 min on 4 vCPUs (Intel Xeon).", "Together these used 31 vCPU-minutes."]}}